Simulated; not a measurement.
{"formula": "Ce2Pt7Si4", "space_group": "Pnma", "property": "Bader charges", "method": {"name": "r²SCAN, with Bader's analysis of the density", "program": "our DFT code", "known_error": "In our tests on over 100 crystals, our DFT code's and VASP's mean charges of an element differed by 0.01 e in the median, and by about 0.3 e at most, in perchlorates, where our DFT code's match a calculation with all the electrons."}, "notes": ["Sites are numbered by element in the order of the structure's list, and are given only where an element's atoms differ by 0.05 e or more.", "A Bader charge is not an oxidation state: in a salt it's usually smaller, and in an alloy it also counts how the atoms share the space.", "Our own script averages the atoms' charges, and gives any maximum of the density on a bond between two like atoms of a non-metal or metalloid to those atoms.", "Electrons between the atoms, as in an electride, count as an atom's unless the density has a maximum there.", "The values leave out spin–orbit coupling.", "The remaining notes are on the crystal's structure and ground state.", "r²SCAN leaves the 4f electron of trivalent Ce at the Fermi level, which can make an insulator a metal. A partly filled 4f shell has several states in r²SCAN, and a calculation can end in one that is up to 0.1 eV per atom above the lowest.", "r²SCAN can give a metal moments that are too large, or that the real one lacks, and can choose the wrong order."], "caution": "The crystal's structure or ground state is in some doubt; see the notes after the results.", "structure": {"cell": {"a": 19.7, "b": 4.045, "c": 11.272}, "sites": [["Ce", "4c", 0.0294, 0.25, 0.2445], ["Ce", "4c", 0.2186, 0.25, 0.0207], ["Pt", "4c", 0.0333, 0.25, 0.566], ["Pt", "4c", 0.0412, 0.25, 0.9485], ["Pt", "4c", 0.1577, 0.25, 0.4408], ["Pt", "4c", 0.2149, 0.25, 0.6965], ["Pt", "4c", 0.3521, 0.25, 0.7387], ["Pt", "4c", 0.3645, 0.25, 0.3689], ["Pt", "4c", 0.3714, 0.25, 0.1202], ["Si", "4c", 0.0955, 0.25, 0.7517], ["Si", "4c", 0.2451, 0.25, 0.2998], ["Si", "4c", 0.4136, 0.25, 0.9254], ["Si", "4c", 0.415, 0.25, 0.5591]], "relaxed_in": "r²SCAN", "starting_structure": "a calculated one from the Materials Project"}, "values": {"mean_charges_e": {"Ce": 1.69, "Pt": -1.12, "Si": 1.11}, "charges_of_unlike_sites_e": {"Ce1": 1.67, "Ce2": 1.72, "Pt1": -1.09, "Pt2": -1.11, "Pt3": -1.2, "Pt4": -1.13, "Pt5": -1.21, "Pt6": -1.29, "Pt7": -0.8, "Si1": 1.06, "Si2": 1.04, "Si3": 1.33, "Si4": 1.03}, "mean_basin_volumes_Å3": {"Ce": 18.9, "Pt": 20.7, "Si": 10.4}}, "ground_state": {"method": "r²SCAN", "program": "our DFT code", "energy_above_hull_meV_per_atom": 16, "magnetic_order": "antiferromagnetic", "kind_of_order_is_decided_in_this_method": false}, "notes_on_the_results": {"notes": ["The remaining notes are on the crystal's structure and ground state.", "The magnetic order is undecided, since the lowest states are too close to rank with confidence."]}, "run_times": {"this_property": ["Our DFT code, r²SCAN single point with Bader charges (52 atoms, 108 k-points, spin-polarised): 64 min on 16 vCPUs (Intel Xeon)."]}}